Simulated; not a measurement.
{"property": "core-level binding energies and their shifts (XPS)", "surface": "β-Si₃N₄(0001) with 6.0 NH₂ and 6.0 NH per nm²", "species": "WF6 (tungsten hexafluoride), adsorbed whole. Its W is bonded to 1 N of the surface. It accepts 1 hydrogen bond.", "structure_from": "r²SCAN+rVV10 in our DFT code relaxed it, after a search with a learned potential. It's the lowest structure found in which the adsorbate stays whole, and its reactions, which may lead lower, weren't searched for. In that functional it lies at -1.04 eV from the clean slab and the free adsorbate.", "series": ["Core levels after adsorption of compounds of W on β-Si₃N₄(0001) with 6.0 NH₂ and 6.0 NH per nm², changing the ligands", "Core levels after adsorption of the compounds MF6 on β-Si₃N₄(0001) with 6.0 NH₂ and 6.0 NH per nm², changing the central atom M", "Core levels after adsorption of WF6 on NHx-ended nitrides, changing the nitride", "Core levels after adsorption of WF6 on NHx-ended silicon nitride, changing its form and face", "Core levels after adsorption of WF6 on the metals, nitrides and oxides that meet in selective deposition, changing the surface", "Core levels after adsorption of WF6 on β-Si₃N₄(0001), changing how the surface is ended"], "slab": "The slab was cut from the bulk crystal, with five atomic planes. Its lowest layers are held at the bulk's places, and their cut bonds are capped with H. Its top was annealed with the learned potential PET-MAD-S 1.6, and r²SCAN+rVV10 then chose among several forms. Here its cell has 45 Si, 69 N, 45 H, W and 6 F in all, on 1.50 nm², which makes 0.67 of the added species per nm². The crystal's own narrow channels run straight through the slab, to its held back.", "definition": "A binding energy is the energy that takes one electron out of that atom's core shell, with the other electrons relaxed and the nuclei held, as in the main line of an X-ray photoelectron spectrum (XPS). It counts from the clean face's vacuum level, with the substrate's own lines held where they are on the clean face, as spectra are aligned in practice. A measured spectrum counts from the sample's Fermi level, and so lies several eV lower, so it's the distances between the lines here, the substrate's included, that compare with one. A shift is this line less the other, so that a positive one is a higher binding energy. Its initial-state part is the change in the depth of the shell's Kohn–Sham level without a hole, and its final-state part is the rest, which is negative where the hole is better screened. Satellites, multiplets and vibrations are left out.", "method": "Plane-wave PAW DFT in VASP 6.6.1, in r²SCAN, HSE06 and PBEsol, all on that one structure, with a cutoff of 450 eV, real-space projectors, Gaussian smearing of 0.05 eV, the Γ point, and the Coulomb kernel cut off across the vacuum. The PAW files are Si_GW, N_GW, H, W_sv_GW and F. Each energy is the difference of two self-consistent total energies, with and without the hole (ΔSCF). The hole is spherical and has no spin, and the rest of the core is frozen. The runs have no spin. The electron leaves the slab. Our own classical correction turns the thin slab, with a hole in every cell, into a thick solid with one hole. It treats the hole as a charge in a layered dielectric (after Komsa and Pasquarello, Phys. Rev. Lett. 110, 095505, 2013), whose permittivity is the slab's own answer to a field in r²SCAN. With a hole the bands' fillings are held, with few or no empty bands, so VASP's warnings of too few bands and of their order are expected. The energy is minimised until a step gains under 3 meV, or for at most 16 steps (twice, if those still gain over 30), in PBEsol from the ground state's orbitals, and then in each other functional from the last one's. That aims at the state which grows out of the ground state, though where the hole pulls an empty level down, electrons can drift into it. Charges are Bader's, from critic2, and count the hole's own. They're only a rough guide to a shift, since a hole makes its atom's basin swell, and the border between two atoms of one element moves easily. So a species' gain of Bader electrons overstates what the hole draws from the slab, most of all where its atom is bonded to the surface. A bond here is a distance within about 0.4 Å of the sum of two covalent radii.", "scale": "The calculation gives only differences, so each functional is made to match one measured line of each element, which no shift depends on: W 4f7/2 at 31.4 eV from the Fermi level in tungsten (as given by the X-Ray Data Booklet), with HSE06 made to match r²SCAN on a smaller cell of it; F 1s at 694.31 eV in HF gas (as given by Beach, 1985); N 1s at 405.52 eV in NH3 gas (as given by Jana and Herbert, 2023); Si 2p3/2 at 107.1 eV in SiH4 gas (our estimate from the 107.3 eV that Ozaki et al., 2016 give for Si 2p, which we take for the doublet's centre).", "known_errors": "Our lab check was on OH, water and small molecules on oxides, half of them on TiO₂. r²SCAN missed 14 measured shifts between two lines of one element in one sample by 0.30 eV on average, or 11% of their mean size (HSE06 by 0.31 eV and PBEsol by 0.29 eV), and by 1.1 at most, and had the right sign in 14 of the 14 of 0.2 eV or more. It missed 4 distances between lines of unlike elements by 0.34 eV on average, or 0.16% (HSE06 by 0.26 eV and PBEsol by 0.53 eV), and by 0.5 at most. That met our own marks. It had no case like this one, with such a species on this sort of substrate, so these values' errors may be larger. A transition metal's own line in a compound is less sure: r²SCAN missed 6 measured shifts of Ti, Cr, Fe and Co between gases by 0.45 eV on average, or 18% (HSE06 by 0.30 eV). The scale of W is set in a metallic crystal, and carries over to other materials less well. On such scales r²SCAN's binding energies of gases were off from measurements by -0.1 to +0.1 eV for Sn, -1.2 to -0.3 eV for Ti, -1.1 to -0.3 eV for Cr, +0.3 to +0.4 eV for Fe and +0.2 to +0.9 eV for Co (at most 0.3%), and no other element was tested. A distance between such a line and another element's has that error too, and shifts between like compounds should be surer. On the molecules by which we chose the PAW files, r²SCAN's shifts differed on average from those of all-electron PySCF, whose whole core relaxes, by 0.07 eV for W (1%; 4 molecules; 0.03 eV in the final-state part alone), 0.03 eV for F (3%; 8 molecules; 0.01 eV in the final-state part alone), 0.04 eV for N (1%; 8 molecules; 0.02 eV in the final-state part alone) and 0.18 eV for Si (7%; 6 molecules; 0.11 eV in the final-state part alone). In tests on a few insulators and semiconductors, a line moved by 0.03 eV on average and 0.16 at most with the holes twice as far apart, at the same coverage (21 holes, in PBEsol); by 0.03 eV on average and 0.10 at most with a thicker slab (9 holes, in PBEsol); by 0.01 eV on average and 0.08 at most with a finer k-mesh (15 holes, in PBEsol); by 0.03 eV on average and 0.13 at most with a cutoff of 600 eV and exact projectors (9 holes, in r²SCAN). Between our thin slabs of one compound, the distance of the substrate's own lines from each other varies by up to about 0.4 eV (0.7 in SrTiO₃). No shift of a surface species from a free molecule was checked against measurements, and such a one also has the error of the face's vacuum level. The lines are for this coverage, and include the field of the species in the other cells. In three PBEsol tests outside metals, a quarter of the coverage moved a line by 0.14 to 0.37 eV, or 14 to 27% of the species' change to the vacuum level. A line also depends on its structure: bonds 0.02 Å shorter moved one molecule's Hf 4f by 0.22 eV.", "substrate": {"about": "Its own lines are of a hole on one atom near the clean slab's middle, which is only 4 Å under its outermost atoms, moved by their initial-state shifts to the mean of that element's atoms there.", "binding_energy_eV": {"Si 2p3/2": {"r²SCAN": 104.67, "HSE06": 104.68, "PBEsol": 104.55}, "N 1s": {"r²SCAN": 400.42, "HSE06": 400.44, "PBEsol": 400.55}}, "standard_deviation_of_those_atoms'_levels_in_r²SCAN_eV": {"Si": 0.05, "N": 0.1}, "electronic_permittivity_in_the_slab's_middle_in_r²SCAN": 4.1, "change_of_the_vacuum_level_from_the_clean_face's_in_r²SCAN_eV": 1.17}, "lines": [{"line": "W 4f7/2", "atom": "W1", "which_is": "W in WF6, bonded to 6 F, and to N of the surface", "atoms_like_it_with_itself": 1, "bond_lengths_ang": {"F": [1.86, 1.86, 1.88, 1.88, 1.88, 1.89], "surface N": [2.21]}, "height_over_the_clean_face's_outermost_heavy_atom_ang": 2.1, "binding_energy_eV": {"r²SCAN": null, "HSE06": null, "PBEsol": null}}, {"line": "F 1s", "atom": "F2", "which_is": "F in WF6, bonded to W", "atoms_like_it_with_itself": 6, "bond_lengths_ang": {"W": [1.88]}, "height_over_the_clean_face's_outermost_heavy_atom_ang": 1.5, "rerun": "So r²SCAN and HSE06 were run again from r²SCAN's own ground state, which stops sooner, with less of that transfer, and those are the values here. Where a transfer is real, the first value may be the better one. PBEsol's correction for the images takes the new dipole too. At first r²SCAN gave 689.48 eV.", "doubt": "Its energy was slow to settle, probably as electrons drifted into a level that the hole pulls down. So every functional's value may include some or all of that transfer, and a measured line may be split, or lie higher. ", "binding_energy_eV": {"r²SCAN": 689.64, "HSE06": 689.65, "PBEsol": 689.58}, "shifts": [{"from": "free WF6's F bonded to W", "eV": {"r²SCAN": -3.76, "HSE06": -3.8, "PBEsol": -3.76}, "initial-state_part_in_r²SCAN_eV": -2.55, "final-state_part_in_r²SCAN_eV": -1.21}], "in_r²SCAN": {"bader_charge_without_and_with_the_hole_e": [-0.63, 0.03], "species'_gain_of_bader_electrons_with_the_hole": 0.16, "range_of_the_like_atoms'_initial-state_shifts_from_this_one_eV": [-0.08, 0.17], "correction_for_the_hole's_images_already_included_eV": 2.33}}, {"line": "N 1s", "atom": "N3", "which_is": "surface N bonded to 2 H and Si, and to W of the species", "atoms_like_it_with_itself": 1, "bond_lengths_ang": {"H": [1.02, 1.03], "Si": [1.8], "species W": [2.21]}, "hydrogen_bonds": ["donated to N, 2.37 Å from the H", "donated to N, 1.86 Å from the H"], "height_over_the_clean_face's_outermost_heavy_atom_ang": -0.1, "binding_energy_eV": {"r²SCAN": 402.85, "HSE06": 402.96, "PBEsol": 402.81}, "shifts": [{"from": "the substrate's own line", "eV": {"r²SCAN": 2.43, "HSE06": 2.52, "PBEsol": 2.26}, "initial-state_part_in_r²SCAN_eV": 1.94, "final-state_part_in_r²SCAN_eV": 0.49}], "in_r²SCAN": {"bader_charge_without_and_with_the_hole_e": [-1.56, -1.43], "correction_for_the_hole's_images_already_included_eV": 2.15}}], "agreement_of_the_functionals": {"shifts_whose_sign_they_agree_on": 2, "shifts_whose_sign_they_disagree_on": 0, "their_mean_span": "0.15 eV, or 5% of the shifts' mean size"}, "clean_face's_top_atoms'_binding_energies_in_r²SCAN_eV": ["N bonded to 2 H and Si, 0.0 Å deep: 402.16", "N bonded to H and 2 Si, 1.5 Å deep: 400.95", "N bonded to 3 Si, 1.2 Å deep: 400.59", "N bonded to 3 Si, 2.9 Å deep: 400.64"], "structure": {"about": "In Å, with z along the outward normal. The atoms with lines are numbered, and the rest of the species and the slab's nearest atoms follow.", "cell_ang": [[13.158, 0.0, 0.0], [-6.579, 11.395, 0.0], [0.0, 0.0, 23.0]], "atoms": ["W1 0.00 0.00 0.00", "F2 1.70 -0.56 -0.58", "N3 0.01 0.39 -2.18", "F -0.41 -1.69 -0.70", "F 1.03 0.27 1.53", "F -1.06 -0.71 1.36", "F -1.70 0.72 -0.40", "F 0.46 1.81 -0.18", "H -0.48 1.29 -2.25", "H 0.99 0.63 -2.43", "Si -0.59 -0.58 -3.57", "H -2.22 -2.69 -1.29", "H -3.79 0.34 -1.26", "H 1.66 -2.55 -1.89", "H -0.25 -2.74 -2.89", "H 3.84 -0.32 -1.96", "N 1.97 1.66 -3.62", "H 1.69 2.42 -2.99", "N -0.05 0.23 -5.00", "N -2.27 -0.78 -3.38", "N 0.13 -2.11 -3.60", "N -2.39 -3.22 -2.13", "H -2.08 2.45 -2.77", "H 4.14 1.15 -1.28", "N -4.30 0.53 -2.11", "N -2.30 1.95 -3.62", "N 4.22 0.60 -2.13", "N 2.27 -3.32 -2.12", "Si 0.96 1.64 -5.01", "H 2.71 3.96 -1.30", "H 2.77 -3.62 -1.29", "Si -3.33 0.58 -3.52"]}, "run_times": ["the ground state of a slab in VASP, in PBEsol and then r²SCAN and then HSE06, with its answer to a field (166 atoms): 1,862 s on 16 vCPUs (AMD EPYC).", "a core hole of a slab in VASP, in PBEsol and then r²SCAN and then HSE06, 3 runs (166 atoms): 1,291 to 2,198 s each on 16 vCPUs (AMD EPYC, Intel Xeon).", "a core hole of a slab in VASP, in r²SCAN and then HSE06 (166 atoms): 1,388 s on 16 vCPUs (AMD EPYC)."]}